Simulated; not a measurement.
{"molecule": "Mo(CO)4(PH3)", "what": "How tetracarbonyl(phosphine)molybdenum ionises, takes up an electron and breaks into ions, in the gas", "formula": "C4H3MoO4P", "ligands": {"CO": "carbonyl", "PH3": "phosphine"}, "about": "Each species is calculated as one molecule in vacuum, in its lowest form found. Molecules are chosen to fill series, and some have never been made.", "series": ["The ions of M(CO)4(PH3), in the gas", "The ions of Mo(CO)4L (L neutral), in the gas", "The ions of Mo(CO)ₙ(PH3), in the gas", "Ions by the loss of CO from M(CO)4(PH3), in the gas", "Ions by the loss of CO from Mo(CO)4L (L neutral), in the gas", "Ions by the loss of CO from Mo(CO)ₙ(PH3), in the gas", "Ions by the loss of PH3 from M(CO)4(PH3), in the gas", "Ions by the loss of L from Mo(CO)4L (L neutral), in the gas", "Ions by the loss of PH3 from Mo(CO)ₙ(PH3), in the gas"], "method": {"program": "PySCF 2.15.1, with density fitting. Our own code converges most of its orbitals, by direct minimisation, moves the atoms, and does some of its sums in a faster order.", "structures": "Relaxed in ωB97X-D3(BJ) and def2-TZVP (def2-SVP on C and H past 12 atoms), with core potentials beyond Kr, and with diffuse s and p functions for an anion. Differences of its forces gave the harmonic vibrations. Hirshfeld's charges and spins rest on spherical, spin-restricted Hartree–Fock atoms in their ground configurations, with fractional fillings.", "search": "A neutral's shapes, conformers and spins were searched with the learned potential OrbMol-v2, and then with DFT. Each ion was relaxed in its likely spins, first in def2-SVP, from the neutral's structure, from forms that the potential proposed and, with up to 8 atoms, from stretched and bent ones. It's the lowest form that any start reached, even if its bonds changed. Other isomers weren't searched for, and may lie lower.", "energies": "Differences of single points on those structures, with all electrons and scalar relativity (X2C), in x2c-TZVPPall with diffuse s, p and d functions (on H, x2c-TZVPall with a diffuse s). Each electronic state is the lowest found in ωB97X-D3(BJ), and the other methods start from it. Open shells are unrestricted, and so is a singlet where that was found to lower it. The main method is ωB97M-V, whose VV10 term is added after convergence, and B2GP-PLYP is a double hybrid. Each species has the spin that is lowest in ωB97M-V, unless all three other functionals put another lower. PBE0, and r²SCAN more so, tend to spread a hole or an extra electron too widely, which makes such ions too stable. An anion counts only if it holds its electron, in ωB97M-V and at its own structure, since the energy of one that doesn't depends on the basis.", "shared_terms": "Every method's value includes the same spin–orbit shift, from two-component X2C with Boettger's screening, in a split-valence basis, with 30% exact and 70% non-collinear Slater exchange, whose spin part is scaled where a transition metal's spin would otherwise change. In tests that scaling itself lowered a state by up to 0.14 eV (2% of an ionisation energy), and which states had it isn't recorded. The shift can also miss much of a degenerate level's lowering, which matters most in small radicals of heavy metals. Adiabatic values and thresholds are for 0 K, with the same unscaled zero-point energies. Vertical ones have none. An affinity is positive where the anion lies below the neutral.", "neutrals_whose_search_was_refined_in_PBE0-D3(BJ)_in_dft": ["Mo(CO)4(PH3)", "CO", "Mo(CO)4", "PH3"]}, "checks_against_measurements": ["On 24 measured vertical ionisation energies of transition metals' compounds (d⁰ and d¹⁰ halides and oxides, metallocenes and two carbonyls), ωB97M-V is off by a mean of 0.22 eV (2.3%), which passes the limit of 5% that was set beforehand, as do its trends. It had no case like this one, so this counts as unchecked.", "On 23 measured adiabatic ionisation energies of transition metals' compounds (small oxides, carbonyls, Cp compounds and three monofluorides), ωB97M-V is off by a mean of 0.22 eV (2.9%), which passes the limit of 5% that was set beforehand, as do its trends. It had no case like this one, so this counts as unchecked.", "On 36 measured adiabatic electron affinities of transition metals' compounds (mostly oxides and carbonyls, with only two halides), ωB97M-V is off by a mean of 0.20 eV (9.8%), which passes the limit of 12% that was set beforehand, as do its trends. It had no case like this one, so this counts as unchecked.", "On 14 measured vertical detachment energies (two thirds of them of metal halides' closed-shell anions), ωB97M-V is off by a mean of 0.13 eV (2.7%), but that is too few to judge. It gave no value for 1 more. Its mean signed error is -2.0%, and its largest is 0.22 eV. Its differences between related molecules are 17% off, and 5 of the 5 that are clearly not zero have the right sign. The other methods' mean errors are PBE0-D3(BJ) 11.1% on 14, r²SCAN-D4 15.0% on 14, B2GP-PLYP-D3(BJ) 5.4% on 14, CCSD(T) 1.2% on 14.", "On 16 measured thresholds of dissociative ionisation (of halomethanes, three hydrides and three carbonyls), ωB97M-V is off by a mean of 0.25 eV (2.1%), which passes the limit of 3% that was set beforehand, as do its trends. It had no case like this one, so this counts as unchecked.", "Vertical affinities and the other thresholds have no check of their own."], "check_of_the_search": "120 of these molecules, of up to 25 atoms, were drawn at random and calculated again from other starts, with twice the search. Of 63 main-group ones, 59 kept their ionisation energies and adiabatic affinity within 0.05 eV (about 0.5% of an ionisation energy), and in 1 a value changed by over 0.2 eV or only one search found the ion. Of 57 with a transition metal, 54 kept their ionisation energies and adiabatic affinity within 0.05 eV (about 0.5% of an ionisation energy), and in none a value changed by over 0.2 eV or only one search found the ion.", "check_in_a_second_code": "Psi4 1.11 repeated ωB97M-V's single points for 56 small molecules drawn at random, from its own first guess and with no search for the electronic state. Of 99 adiabatic ionisation energies and affinities, 88 agree within 0.02 eV (about 0.2% of an ionisation energy, or 1% of an affinity), and 9 differ by over 0.1 eV. In 8 of those Psi4's total energies are the higher, as they would be if it stopped in a higher state. The median difference is 0.3 meV. ", "doubts": ["Some of these results are doubtful; see the notes after them."], "ionisation": {"vertical_ionisation_energy": {"eV": {"ωB97M-V": 7.69, "PBE0-D3(BJ)": 7.95, "r²SCAN-D4": 8.05, "B2GP-PLYP-D3(BJ)": 8.07}, "agreement": "They agree on its sign, and span 0.38 eV (5% of ωB97M-V's).", "of_which_eV": {"spin–orbit": -0.01}}, "adiabatic_ionisation_energy": {"eV": {"ωB97M-V": 7.34, "PBE0-D3(BJ)": 7.71, "r²SCAN-D4": 7.86, "B2GP-PLYP-D3(BJ)": 7.85}, "agreement": "They agree on its sign, and span 0.52 eV (7% of ωB97M-V's).", "of_which_eV": {"zero-point": -0.03, "spin–orbit": 0.0}}, "the_ion's_relaxation_from_the_neutral's_structure_in_ωB97M-V_eV": -0.33, "the_orbital_that_is_emptied_in_ωB97M-V": {"percent_on": {"Mo 4d": 70, "O 2p": 16, "C 2p": 9}, "rms_radius_Å": 1.8, "without_that_electron_it_is_a": "doublet"}}, "attachment": {"vertical_electron_affinity": {"eV": {"ωB97M-V": 1.25, "PBE0-D3(BJ)": 1.39, "r²SCAN-D4": 1.47, "B2GP-PLYP-D3(BJ)": 1.38}, "agreement": "They agree on its sign, and span 0.22 eV (18% of ωB97M-V's).", "of_which_eV": {"spin–orbit": 0.0}}, "adiabatic_electron_affinity": {"eV": {"ωB97M-V": 1.42, "PBE0-D3(BJ)": 1.6, "r²SCAN-D4": 1.73, "B2GP-PLYP-D3(BJ)": 1.56}, "agreement": "They agree on its sign, and span 0.31 eV (22% of ωB97M-V's).", "of_which_eV": {"zero-point": 0.04, "spin–orbit": 0.0}}, "anion's_vertical_detachment_energy": {"eV": {"ωB97M-V": 1.74, "PBE0-D3(BJ)": 1.88, "r²SCAN-D4": 1.93, "B2GP-PLYP-D3(BJ)": 1.84}, "agreement": "They agree on its sign, and span 0.19 eV (11% of ωB97M-V's).", "of_which_eV": {"spin–orbit": 0.0}}, "the_ion's_relaxation_from_the_neutral's_structure_in_ωB97M-V_eV": -0.13, "the_extra_electron's_orbital_in_the_relaxed_anion_in_ωB97M-V": {"percent_on": {"C 2p": 38, "Mo 4d": 22, "O 2p": 15, "Mo 5s": 5, "beyond the free atoms' filled and partly filled shells": 8}, "rms_radius_Å": 2.2, "without_that_electron_it_is_a": "singlet"}}, "breaking": {"a_threshold_is": "The least energy that an electron has to bring, for two parts at rest in their lowest forms. An ion can appear later than that, since no barrier or rate of breaking is calculated, and attachment happens only at the molecule's resonances, which aren't calculated either. A negative threshold means that the step gives out energy. To break a bond into neutrals or an ion pair, an electron usually has to excite the molecule first, which can take several eV more than the energy given. Only the breaks that are listed were calculated, and another, such as one within a ligand or the loss of H2 or HX, may need less.", "breaks": [{"parts": [{"species": "Mo(CO)3(PH3)", "name": "tricarbonyl(phosphine)molybdenum", "spins": {"Mo(CO)3(PH3)": "singlet", "Mo(CO)3(PH3)⁺": "doublet", "Mo(CO)3(PH3)⁻": "doublet"}, "in_ωB97M-V_eV": {"adiabatic ionisation energy": 7.22, "adiabatic electron affinity": 1.05}}, {"species": "CO", "name": "carbon monoxide", "spins": {"CO": "singlet", "CO⁺": "doublet"}, "in_ωB97M-V_eV": {"adiabatic ionisation energy": 14.21}, "notes": ["No form of CO⁻ was found that holds its electron and lies less than 1 eV above CO, in ωB97X-D3(BJ) and without zero-point energy."]}], "thresholds": [{"bond dissociation energy at 0 K": "Mo(CO)4(PH3) → Mo(CO)3(PH3) + CO", "eV": {"ωB97M-V": 1.53, "PBE0-D3(BJ)": 1.74, "r²SCAN-D4": 1.78, "B2GP-PLYP-D3(BJ)": 1.72}, "agreement": "They agree on its sign, and span 0.25 eV (16% of ωB97M-V's).", "of_which_eV": {"zero-point": -0.08, "spin–orbit": 0.0}}, {"dissociative ionisation": "e⁻ + Mo(CO)4(PH3) → Mo(CO)3(PH3)⁺ + CO + 2 e⁻", "eV": {"ωB97M-V": 8.74, "PBE0-D3(BJ)": 9.28, "r²SCAN-D4": 9.45, "B2GP-PLYP-D3(BJ)": 9.43}, "agreement": "They agree on its sign, and span 0.71 eV (8% of ωB97M-V's).", "of_which_eV": {"zero-point": -0.1, "spin–orbit": 0.0}, "dissociation_energy_of_Mo(CO)4(PH3)⁺_into_these_in_ωB97M-V_eV": 1.4}, {"dissociative ionisation": "e⁻ + Mo(CO)4(PH3) → Mo(CO)3(PH3) + CO⁺ + 2 e⁻", "eV": {"ωB97M-V": 15.74, "PBE0-D3(BJ)": 15.71, "r²SCAN-D4": 15.62, "B2GP-PLYP-D3(BJ)": 15.75}, "agreement": "They agree on its sign, and span 0.13 eV (1% of ωB97M-V's).", "of_which_eV": {"zero-point": -0.08, "spin–orbit": 0.0}, "dissociation_energy_of_Mo(CO)4(PH3)⁺_into_these_in_ωB97M-V_eV": 8.4}, {"dissociative attachment": "e⁻ + Mo(CO)4(PH3) → Mo(CO)3(PH3)⁻ + CO", "eV": {"ωB97M-V": 0.47, "PBE0-D3(BJ)": 0.51, "r²SCAN-D4": 0.43, "B2GP-PLYP-D3(BJ)": 0.46}, "agreement": "They agree on its sign, and span 0.08 eV (17% of ωB97M-V's).", "of_which_eV": {"zero-point": -0.12, "spin–orbit": 0.0}, "dissociation_energy_of_Mo(CO)4(PH3)⁻_into_these_in_ωB97M-V_eV": 1.89}, {"ion pair": "e⁻ + Mo(CO)4(PH3) → Mo(CO)3(PH3)⁻ + CO⁺ + e⁻", "eV": {"ωB97M-V": 14.69, "PBE0-D3(BJ)": 14.48, "r²SCAN-D4": 14.27, "B2GP-PLYP-D3(BJ)": 14.49}, "agreement": "They agree on its sign, and span 0.42 eV (3% of ωB97M-V's).", "of_which_eV": {"zero-point": -0.12, "spin–orbit": 0.0}}]}, {"parts": [{"species": "Mo(CO)4", "name": "tetracarbonylmolybdenum", "spins": {"Mo(CO)4": "singlet"}, "notes": ["Its ions weren't calculated here."]}, {"species": "PH3", "name": "phosphine", "spins": {"PH3": "singlet", "PH3⁺": "doublet"}, "in_ωB97M-V_eV": {"adiabatic ionisation energy": 9.85}, "notes": ["No form of PH3⁻ was found that holds its electron and lies less than 1 eV above PH3, in ωB97X-D3(BJ) and without zero-point energy."]}], "thresholds": [{"bond dissociation energy at 0 K": "Mo(CO)4(PH3) → Mo(CO)4 + PH3", "eV": {"ωB97M-V": 1.28, "PBE0-D3(BJ)": 1.4, "r²SCAN-D4": 1.33, "B2GP-PLYP-D3(BJ)": 1.52}, "agreement": "They agree on its sign, and span 0.24 eV (19% of ωB97M-V's).", "of_which_eV": {"zero-point": -0.1, "spin–orbit": 0.0}}, {"dissociative ionisation": "e⁻ + Mo(CO)4(PH3) → Mo(CO)4 + PH3⁺ + 2 e⁻", "eV": {"ωB97M-V": 11.12, "PBE0-D3(BJ)": 11.12, "r²SCAN-D4": 11.0, "B2GP-PLYP-D3(BJ)": 11.2}, "agreement": "They agree on its sign, and span 0.20 eV (2% of ωB97M-V's).", "of_which_eV": {"zero-point": -0.11, "spin–orbit": 0.0}, "dissociation_energy_of_Mo(CO)4(PH3)⁺_into_these_in_ωB97M-V_eV": 3.78}]}], "notes": ["Some or all of the channels that give an ion of Mo(CO)4 are missing here, and they may need much less than those given."]}, "structures": [{"species": "Mo(CO)4(PH3)", "spin": "singlet", "in_ωB97X-D3(BJ)": {"parts": [{"part": "Mo", "count": 1, "Hirshfeld_charge_e": 0.22}, {"part": "CO", "count": 2, "distances_Å": {"Mo–C": 2.047}, "Hirshfeld_charge_e": -0.07}, {"part": "CO", "count": 1, "distances_Å": {"Mo–C": 1.927}, "Hirshfeld_charge_e": -0.16}, {"part": "CO", "count": 1, "distances_Å": {"Mo–C": 2.013}, "Hirshfeld_charge_e": -0.09}, {"part": "PH3", "count": 1, "distances_Å": {"Mo–P": 2.455}, "Hirshfeld_charge_e": 0.15}], "angles_degrees": {"C–Mo–C": [88, 89, 90, 177], "C–Mo–P": [90, 179]}, "zero_point_energy_eV": 1.672, "atoms_Å": "Mo 0.000 0.000 0.000; C 0.613 1.175 -1.560; O 1.015 1.857 -2.385; C -0.526 -1.120 1.630; O -0.756 -1.717 2.579; C 1.564 0.571 0.971; O 2.497 0.920 1.556; C 1.066 -1.544 -0.729; O 1.721 -2.403 -1.113; P -1.265 1.896 0.913; H -2.634 2.104 0.617; H -0.825 3.206 0.631; H -1.368 2.026 2.314"}}, {"species": "Mo(CO)4(PH3)⁺", "spin": "doublet", "⟨S²⟩_in_ωB97M-V": 0.75, "spins_relaxed": ["doublet", "quartet"], "starts_relaxed": {"by the learned potential": 40, "by DFT": 6}, "in_ωB97X-D3(BJ)": {"parts": [{"part": "Mo", "count": 1, "Hirshfeld_charge_e": 0.4, "Hirshfeld_spin": 0.74}, {"part": "CO", "count": 1, "distances_Å": {"Mo–C": 2.0}, "Hirshfeld_charge_e": 0.06, "Hirshfeld_spin": 0.11}, {"part": "CO", "count": 1, "distances_Å": {"Mo–C": 2.103}, "Hirshfeld_charge_e": 0.1, "Hirshfeld_spin": 0.08}, {"part": "CO", "count": 1, "distances_Å": {"Mo–C": 2.09}, "Hirshfeld_charge_e": 0.06, "Hirshfeld_spin": 0.01}, {"part": "CO", "count": 1, "distances_Å": {"Mo–C": 2.074}, "Hirshfeld_charge_e": 0.05, "Hirshfeld_spin": 0.01}, {"part": "PH3", "count": 1, "distances_Å": {"Mo–P": 2.512}, "Hirshfeld_charge_e": 0.33, "Hirshfeld_spin": 0.04}], "angles_degrees": {"C–Mo–C": [86, 87, 95, 178], "C–Mo–P": [88, 91, 93, 178]}, "zero_point_energy_eV": 1.646, "atoms_Å": "Mo 0.000 0.000 0.000; C 1.003 -0.501 -1.656; O 1.561 -0.789 -2.601; C 0.907 1.891 -0.154; O 1.427 2.887 -0.264; C 1.550 -0.521 1.301; O 2.405 -0.809 1.983; C -1.578 0.462 -1.264; O -2.421 0.672 -1.991; P -0.994 -2.296 0.225; H -0.084 -3.355 0.041; H -2.039 -2.697 -0.626; H -1.532 -2.645 1.480"}}, {"species": "Mo(CO)4(PH3)⁻", "spin": "doublet", "⟨S²⟩_in_ωB97M-V": 0.77, "spins_relaxed": ["doublet", "quartet"], "starts_relaxed": {"by the learned potential": 22, "by DFT": 4}, "in_ωB97X-D3(BJ)": {"parts": [{"part": "Mo", "count": 1, "Hirshfeld_charge_e": 0.05, "Hirshfeld_spin": 0.36}, {"part": "CO", "count": 2, "distances_Å": {"Mo–C": 2.023}, "Hirshfeld_charge_e": -0.27, "Hirshfeld_spin": 0.23}, {"part": "CO", "count": 1, "distances_Å": {"Mo–C": 1.993}, "Hirshfeld_charge_e": -0.24, "Hirshfeld_spin": 0.11}, {"part": "CO", "count": 1, "distances_Å": {"Mo–C": 1.927}, "Hirshfeld_charge_e": -0.29, "Hirshfeld_spin": -0.04}, {"part": "PH3", "count": 1, "distances_Å": {"Mo–P": 2.415}, "Hirshfeld_charge_e": 0.02, "Hirshfeld_spin": 0.1}], "angles_degrees": {"C–Mo–C": [91, 92, 97, 165], "C–Mo–P": [88, 91, 178]}, "zero_point_energy_eV": 1.632, "atoms_Å": "Mo 0.000 0.000 0.000; C -0.930 0.125 -1.792; O -1.459 0.240 -2.823; C 0.442 -0.011 1.974; O 0.702 0.019 3.109; C 0.034 -1.991 -0.085; O 0.100 -3.149 -0.152; C 1.810 0.081 -0.655; O 2.910 0.139 -1.051; P -0.103 2.411 0.113; H 1.047 3.192 -0.188; H -0.411 3.115 1.309; H -0.981 3.167 -0.709"}}], "notes_on_the_results": {"doubts": ["ωB97M-V lies 0.54 eV outside the other functionals' range for e⁻ + Mo(CO)4(PH3) → Mo(CO)3(PH3)⁺ + CO + 2 e⁻ (and over 0.3 eV for the adiabatic ionisation energy), so the main value is unsure. In smaller compounds of transition metals where it did so, CCSD(T) usually lay towards the others."]}, "run_times": ["ωB97X-D3(BJ) relaxations of a neutral species, with its vibrations, and its single points in four functionals and with spin–orbit coupling, and its ions at that structure, its Hartree–Fock orbitals and its dipole in small fields, in PySCF, 2 runs (11 to 13 atoms): 1,498 to 1,790 s each on 8 vCPUs (AMD EPYC, Intel Xeon).", "search over the ions' shapes, conformers and spins, with the learned potential OrbMol-v2, 3 runs (4 to 13 atoms): 14 to 73 s each on 4 vCPUs (AMD EPYC, Intel Xeon).", "ωB97X-D3(BJ) relaxations of a cation, with its vibrations, and its single points in four functionals and with spin–orbit coupling, in PySCF, 2 runs (11 to 13 atoms): 1,626 to 2,302 s each on 8 vCPUs (AMD EPYC, Intel Xeon).", "ωB97X-D3(BJ) relaxations of an anion, with its vibrations, and its single points in four functionals and with spin–orbit coupling, in PySCF, 2 runs (11 to 13 atoms): 2,387 to 2,485 s each on 8 vCPUs (AMD EPYC, Intel Xeon).", "search over shapes, conformers and spins, with the learned potential OrbMol-v2 (11 atoms): 38 s on 4 vCPUs (AMD EPYC).", "ωB97X-D3(BJ) relaxations of a neutral species, with its vibrations, and its single points in four functionals and with spin–orbit coupling, and its ions at that structure, its Hartree–Fock orbitals and its dipole in small fields, in PySCF, 2 runs (2 to 4 atoms): 21 to 26 s each on 4 vCPUs (AMD EPYC).", "ωB97X-D3(BJ) relaxations of a cation, with its vibrations, and its single points in four functionals and with spin–orbit coupling, in PySCF, 2 runs (2 to 4 atoms): 25 to 26 s each on 4 vCPUs (AMD EPYC).", "ωB97X-D3(BJ) relaxations of an anion, in PySCF, 2 runs (2 to 4 atoms): 14 to 18 s each on 4 vCPUs (AMD EPYC).", "ωB97X-D3(BJ) relaxations of a neutral species, with its vibrations, and its single points in four functionals and with spin–orbit coupling, in PySCF (9 atoms): 640 s on 8 vCPUs (AMD EPYC)."]}